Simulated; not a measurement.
{"formula": "Pd2HfIn", "space_group": "Fm-3m", "property": "relaxed structure and ground state", "method": {"name": "r²SCANh", "program": "dft", "in_general": "The crystal is relaxed with density functional theory in a plane-wave PAW code, using r²SCANh, a hybrid of r²SCAN with a tenth of exact exchange, with spin. DFT starts from a learned potential's guess (PET-MAD or PET-OMat) where that lies near the starting structure, and from the starting structure too where the guess goes far. A few collinear magnetic orders are tried wherever a moment survives, and the relaxation keeps the starting symmetry unless such an order lowers it. All this is at 0 K, for perfectly ordered crystals, without zero-point energy, spin–orbit coupling, a Hubbard U or long-range dispersion forces. Here r²SCAN relaxes each crystal first and searches its magnetic orders. r²SCANh then relaxes it again on a coarser k-mesh, and its energy is corrected to the usual mesh by the change that r²SCAN shows between the two. That leaves an error of about 2 meV per atom in an insulator, and up to 20 in a metal. Where both functionals give a crystal no moments and a gap of over 0.15 eV, and r²SCAN shows that the coarser mesh displaces its structure, that is corrected in the same way."}, "notes": ["r²SCANh began from r²SCAN's result, and ran on a coarser k-mesh. Its energy is corrected to the usual mesh by the change that r²SCAN shows between the two, which in a metal leaves it uncertain by 5 to 20 meV per atom."], "values": {"volume_Å3_per_atom": 17.45, "density_g_per_cm3": 12.04, "formation_energy_eV_per_atom": -0.799, "band_gap_eV": 0.0, "magnetic_order": "none"}, "structure": {"cell": {"a": 6.535}, "sites": [["Pd", "8c", 0.25, 0.25, 0.25], ["Hf", "4a", 0, 0, 0], ["In", "4b", 0.5, 0.5, 0.5]], "relaxed_in": "r²SCANh", "starting_structure": "a calculated one from the Materials Cloud three-dimensional crystals database, as copied in the data set Massive Atomic Diversity", "before_relaxation": {"space_group": "Fm-3m", "cell": {"a": 6.502}, "sites": [["Pd", "8c", 0.25, 0.25, 0.25], ["Hf", "4a", 0, 0, 0], ["In", "4b", 0.5, 0.5, 0.5]]}}, "notes_on_the_results": {"notes": ["Relaxed Pd₂HfIn: space group Fm-3m, 4 atoms in the primitive cell, 17.45 Å³ per atom, 12.04 g/cm³", "Neighbours: Pd has 4 Hf at 2.83 Å, 4 In at 2.83 Å and 6 Pd at 3.27 Å. Hf has 8 Pd at 2.83 Å and 6 In at 3.27 Å. In has 8 Pd at 2.83 Å and 6 Hf at 3.27 Å.", "Formation energy: −0.799 eV per atom, from fcc Pd (space group Fm-3m, ferromagnetic in the lowest state that our search found in r²SCANh, unlike the real metal), hcp Hf (space group P6_3/mmc) and tetragonal In (space group I4/mmm).", "Magnetism: no moments. No lower state with moments came from a search in r²SCAN, or from a start with high spins in r²SCANh.", "r²SCAN had relaxed the crystal to 17.53 Å³ per atom.", "Band gap (r²SCANh): none, so it is a metal."]}, "run_times": {"this_calculation": ["r²SCAN single point, 10 runs: from 4 s (4 atoms, 7×7×7 k-mesh) to 13 s (8 atoms, 256 k-points, spin-polarised, light settings) on 4 vCPUs (AMD EPYC), summing to 81 s.", "r²SCAN relaxation, 2 runs (4 atoms): 9 s (8×8×8 k-mesh, 4 steps) and 17 s (15×15×15 k-mesh, 2 steps) on 4 vCPUs (AMD EPYC).", "r²SCANh single point, 3 runs (4 atoms, 7×7×7 k-mesh): from 28 s to 57 s (spin-polarised) on 16 vCPUs (AMD EPYC), summing to 2.3 min.", "r²SCANh relaxation (4 atoms, 7×7×7 k-mesh, 4 steps): 79 s on 16 vCPUs (AMD EPYC).", "Together these used 66 vCPU-minutes."]}}